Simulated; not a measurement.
{"formula": "As2TeSe2", "space_group": "C2/m", "property": "self-trapping of a carrier as a small polaron", "of": {"carrier": "electron"}, "method": {"name": "r²SCAN+rVV10 supercell at one k-point, searched from several distortions in PBEsol, with the carrier's self-interaction avoided by taking its energy from an orbital of the distorted, neutral cell and its forces from a run with a twentieth of it", "program": "VASP 6.6.1, with our DFT code for the permittivities", "known_error": "In 34 cases in oxides and halides, of which only three were free holes, it agreed with measurement on whether a carrier traps itself."}, "notes": ["A starting distortion around a single atom was calculated for As, and for no other element.", "Only a few of the crystal's bonds and sites were distorted, so a trap elsewhere isn't ruled out.", "The values leave out spin–orbit coupling.", "The remaining notes are on the crystal's structure and ground state.", "Without spin–orbit coupling, a narrow gap in r²SCAN+rVV10 of a compound of Sb, Te, Hg or Tl can be too wide as well as too narrow."], "caution": "Some of these results are doubtful; see the notes after them.", "values": {"trapping_energy_eV": 0.0}, "structure": {"cell": {"a": 14.327, "b": 3.842, "c": 9.507, "beta": 94.86}, "sites": [["As", "4i", 0.1178, 0, 0.4333], ["As", "4i", 0.2952, 0, 0.8632], ["Te", "4i", 0.4738, 0, 0.7213], ["Se", "4i", 0.1373, 0, 0.9653], ["Se", "4i", 0.2662, 0, 0.3298]], "relaxed_in": "r²SCAN+rVV10", "starting_structure": "a calculated one, made by putting other elements into a structure from the Materials Project or the Crystallography Open Database and relaxing it with the learned potential PET-OMat"}, "ground_state": {"method": "r²SCAN+rVV10", "program": "our DFT code", "energy_above_hull_meV_per_atom": 2, "magnetic_order": "none"}, "notes_on_the_results": {"notes": ["The perfect crystal gains by a distortion that a defect or a carrier set off in another calculation, so it is probably unstable at 0 K, and these numbers are for the undistorted form.", "The supercell has 50 atoms, and its images lie 9.5 Å apart. In that cell, at one mean-value k-point, away from Γ, VASP relaxed three starting distortions with PBEsol, in which none bound the electron, and then the likeliest of them with r²SCAN+rVV10. In r²SCAN+rVV10, at that k-point, the undistorted cell's lowest empty orbital is 51% on As, 32% on Se and 17% on Te, counting only what lies within spheres about the atoms, which would miss much of it if it is s-like.", "No self-trapped electron was found. From the likeliest starting structure it spread too far to count as localised in both functionals, even when the forces that it exerts on the atoms were artificially increased. So the trapping energy is given as 0. A large polaron, wider than the cell, isn't ruled out."]}, "run_times": {"this_property": ["Our DFT code, r²SCAN single point, 2 runs (10 atoms): 8 s (40 k-points) and 13 s (144 k-points) on 4 vCPUs (AMD EPYC).", "Our DFT code, r²SCAN single point with band energies (10 atoms, 108 k-points, bands at 158 k-points): 12 s on 16 vCPUs (AMD EPYC).", "Our DFT code, r²SCAN single point with band energies, 3 runs (10 atoms, 108 k-points): from 11 s (bands at 11 k-points) to 15 s (bands at 27 k-points) on 4 vCPUs (AMD EPYC), summing to 39 s.", "Our DFT code, r²SCAN DFPT Γ-point phonons, permittivity and Born charges with their ground state (10 atoms, 108 k-points, further k-points of its own for the field's response): 2.0 min on 16 vCPUs (AMD EPYC).", "Our DFT code, r²SCAN DFPT Γ-point phonons with their ground state (10 atoms, 432 k-points): 2.4 min on 16 vCPUs (AMD EPYC)."]}}